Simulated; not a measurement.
{"material": "amorphous Ta₆₉Ti₃₁ oxide", "family": "optical oxide films and glasses", "design": {"base": "Ta", "second": "Ti", "second_percent": 31, "third": null, "third_percent": 0, "fourth": null, "fourth_percent": 0}, "nominal_atomic_percent": {"O": 70.1, "Ta": 20.63, "Ti": 9.27}, "method": "One cell of this glass, which learned potentials quenched from the melt and DFT then relaxed. One cell's values scatter about the glass's. Springs kept the hot anions from pairing. So fast a quench leaves more disorder than a real glass has, and the composition may really crystallise or unmix. VASP then calculated the cells in r²SCAN+rVV10 at one k-point, without spin. A cell counts as relaxed if no force is over 0.15 eV/Å. A learned potential proposes how the ions follow a strain or a field, and directions in which it slides are pinned. That can leave one cell's modulus a fifth too high. The moduli are Voigt's averages, an upper bound. Neighbours are counted within 1.32 times the cation's usual distance to its three nearest anions, and their means are over the cations. The mean bond length averages each kind of bond's median. The formation energy is from the elements' crystals and molecules, whose runs had their own cutoff and k-meshes, with no correction. The electrons' responses are plain r²SCAN's. The spectrum is of independent electrons on a finer mesh, with the empty bands raised by HSE06's shift. Tauc's line is fitted where α is 30,000 to 200,000 per cm, and no gap is given where it ends well below the cells' lowest transitions. The index is at 633 nm, from ε∞ in a finite field, with that spectrum's dispersion.", "check_against_measurements": {"summary": "Against measurements on dense films and bulk glasses of oxides and oxynitrides, this method's mean error, and its root-mean-square error in a change, were: density 1% low and 5% (45 cases); Young's modulus 18% low and 21% (29 cases); index 1% high and 3% (34 cases); dielectric constant κ 3% low and 37% (76 cases); Tauc gap 13% low and 23% (31 cases, and 1 with no value). Over amorphous materials of all sorts, they were 1% high and 2% for 50 bond lengths, and 1% high and 13% for 53 coordination numbers. No formation energy or thermal conductivity was compared.", "properties": {"density": {"bar": "met", "least_change_taken_as_resolved": "12%"}, "Young's modulus": {"bar": "missed, with an error in a change of 21% (23% among films), against a bar of 11% and 64% for predicting no change", "least_change_taken_as_resolved": "26%"}, "refractive index": {"bar": "missed, with an error in a change of 4.1% among films, against a bar of 3.5% and 19% for predicting no change", "least_change_taken_as_resolved": "7%"}, "dielectric constant κ": {"bar": "missed, with an error in a change of 37% (45% among films), against a bar of 15% and 90% for predicting no change", "least_change_taken_as_resolved": "57%"}, "Tauc gap": {"bar": "missed, with an error in a change of 23%, against a bar of 9% and 39% for predicting no change", "least_change_taken_as_resolved": "26%"}, "mean bond length": {"bar": "missed, with an error in a change of 2.7% among films, against a bar of 2% and 22% for predicting no change", "least_change_taken_as_resolved": "4%"}, "mean coordination number": {"bar": "missed, with an error in a change of 13% (15% among films), against a bar of 10% and 69% for predicting no change", "least_change_taken_as_resolved": "17%"}}}, "atoms_in_the_cell": {"O": 68, "Ta": 20, "Ti": 9}, "density_g_per_cm3": 6.858, "youngs_modulus_gpa": 114.306, "mean_coordination": 5.759, "mean_bond_length_angstrom": 1.95, "formation_energy_ev_per_atom": -3.12, "static_dielectric_constant": 24.295, "refractive_index": 2.232, "tauc_gap_ev": 4.263, "bulk_modulus_gpa": 87.612, "shear_modulus_gpa": 44.562, "electronic_dielectric_constant": 4.749, "hse06_gap_between_levels_at_gamma_ev": 4.227, "failures": [], "structure_from_the_learned_potential": {"cubic_cell_side_angstrom": 10.841, "positions_angstrom": {"O": [[5.519, 4.056, 6.023], [9.021, 3.251, 4.489], [0.256, 9.179, 6.266], [9.212, 0.124, 10.56], [7.537, 4.48, 2.542], [0.68, 3.804, 3.118], [9.767, 5.251, 9.085], [4.62, 1.462, 5.774], [8.89, 6.738, 2.301], [9.387, 7.913, 8.338], [8.276, 9.953, 1.869], [1.729, 4.698, 8.371], [7.761, 9.912, 5.631], [6.153, 3.419, 8.864], [9.583, 8.084, 0.197], [4.208, 6.109, 6.881], [1.142, 1.105, 4.023], [2.502, 10.446, 6.753], [1.652, 9.242, 3.464], [3.662, 10.652, 3.174], [3.843, 7.594, 0.273], [0.262, 6.297, 5.592], [7.331, 2.334, 6.652], [7.25, 0.604, 8.672], [8.004, 4.168, 10.803], [5.377, 4.092, 0.901], [4.846, 9.919, 5.102], [2.174, 1.93, 1.704], [5.606, 9.396, 7.38], [3.71, 7.561, 2.653], [0.081, 10.773, 1.662], [6.205, 6.504, 1.129], [4.962, 7.488, 4.967], [3.749, 3.464, 7.846], [0.696, 6.67, 3.147], [6.892, 5.602, 4.69], [4.418, 5.46, 9.878], [2.464, 7.917, 5.318], [2.944, 5.062, 4.74], [7.12, 9.096, 9.786], [10.142, 1.168, 6.313], [3.386, 2.176, 10.18], [1.133, 9.674, 9.133], [4.839, 0.988, 8.16], [8.458, 4.829, 6.707], [9.63, 10.503, 8.185], [7.379, 7.274, 6.713], [5.397, 0.35, 0.049], [4.77, 1.881, 2.234], [9.361, 2.522, 8.946], [6.603, 0.044, 3.523], [7.483, 1.831, 1.455], [1.287, 1.518, 8.05], [7.147, 8.167, 3.827], [2.72, 4.88, 1.378], [7.115, 6.142, 9.155], [3.992, 9.658, 9.309], [0.691, 3.514, 5.611], [10.779, 5.209, 0.762], [5.011, 5.53, 3.135], [9.313, 0.78, 3.555], [1.254, 7.943, 0.661], [0.971, 3.277, 10.338], [10.047, 2.574, 1.072], [2.465, 7.384, 8.849], [9.891, 8.748, 3.926], [2.731, 10.411, 0.74], [6.296, 2.653, 4.015]], "Ta": [[0.67, 10.51, 7.565], [8.963, 9.233, 9.729], [6.454, 8.563, 5.834], [7.489, 3.87, 5.376], [6.294, 4.696, 10.146], [9.131, 0.862, 1.426], [10.545, 2.114, 4.783], [4.242, 6.073, 1.407], [5.139, 0.954, 3.942], [2.193, 2.862, 8.894], [8.375, 9.856, 3.722], [0.571, 7.987, 4.822], [10.674, 6.933, 1.429], [3.565, 8.728, 4.05], [7.161, 6.335, 2.82], [3.262, 5.787, 8.394], [1.673, 0.11, 2.479], [8.55, 6.263, 7.995], [2.612, 8.747, 10.273], [9.795, 3.762, 10.291]], "Ti": [[3.902, 1.1, 0.704], [1.372, 3.601, 1.462], [4.25, 10.677, 6.843], [1.155, 4.96, 4.564], [5.778, 10.348, 9.32], [8.568, 1.295, 7.804], [6.438, 3.093, 2.169], [5.32, 2.648, 7.323], [4.71, 5.558, 5.083]]}}, "structure_relaxed_by_dft": {"cubic_cell_side_angstrom": 10.755, "positions_angstrom": {"O": [[5.464, 4.008, 5.902], [9.031, 3.195, 4.497], [0.148, 9.134, 6.172], [9.149, 0.147, 10.415], [7.435, 4.371, 2.917], [0.668, 3.698, 3.174], [9.767, 5.181, 8.964], [4.556, 1.44, 5.775], [8.805, 6.547, 2.305], [9.423, 7.827, 8.284], [8.151, 9.909, 1.797], [1.732, 4.674, 8.301], [7.701, 9.884, 5.551], [6.2, 3.426, 8.817], [9.493, 8.01, 0.264], [4.309, 6.122, 6.855], [1.174, 1.036, 3.998], [2.401, 10.307, 6.662], [1.584, 9.119, 3.429], [3.614, 10.51, 3.087], [3.858, 7.615, 0.253], [0.144, 6.222, 5.601], [7.256, 2.35, 6.521], [7.107, 0.659, 8.549], [8.019, 4.219, 0.088], [5.372, 4.047, 0.918], [4.738, 9.86, 5.085], [2.128, 1.892, 1.703], [5.575, 9.353, 7.33], [3.617, 7.461, 2.609], [0.046, 10.618, 1.602], [6.19, 6.421, 1.089], [4.898, 7.478, 4.906], [3.817, 3.548, 7.824], [0.713, 6.532, 3.171], [6.753, 5.73, 4.756], [4.427, 5.466, 9.86], [2.384, 7.808, 5.295], [2.902, 5.057, 4.73], [7.073, 9.019, 9.666], [10.102, 1.158, 6.29], [3.435, 2.246, 10.161], [1.009, 9.583, 9.075], [4.705, 1.048, 8.141], [8.344, 4.796, 6.547], [9.456, 10.406, 8.069], [7.404, 7.324, 6.682], [5.357, 0.292, 0.09], [4.703, 1.882, 2.251], [9.235, 2.497, 8.879], [6.498, 10.729, 3.457], [7.422, 1.864, 1.393], [1.334, 1.488, 8.002], [7.068, 8.109, 3.751], [2.69, 4.821, 1.36], [7.161, 6.099, 9.045], [3.891, 9.646, 9.106], [0.784, 3.469, 5.675], [10.718, 5.146, 0.78], [4.981, 5.489, 3.09], [9.258, 0.772, 3.503], [1.266, 7.846, 0.655], [0.995, 3.235, 10.236], [10.047, 2.553, 1.091], [2.461, 7.307, 8.765], [9.785, 8.611, 3.756], [2.675, 10.343, 0.678], [6.25, 2.514, 4.015]], "Ta": [[0.594, 10.462, 7.485], [8.926, 9.126, 9.632], [6.395, 8.53, 5.782], [7.381, 3.898, 5.104], [6.332, 4.715, 10.097], [9.07, 0.861, 1.37], [10.56, 2.134, 4.759], [4.192, 6.03, 1.35], [5.053, 0.89, 3.95], [2.257, 2.853, 8.807], [8.316, 9.815, 3.655], [0.502, 7.905, 4.798], [10.595, 6.864, 1.462], [3.495, 8.629, 4.018], [7.056, 6.332, 2.836], [3.306, 5.716, 8.321], [1.636, 0.052, 2.429], [8.57, 6.185, 7.832], [2.558, 8.687, 10.145], [9.759, 3.744, 10.193]], "Ti": [[3.87, 1.091, 0.712], [1.324, 3.54, 1.47], [4.136, 10.577, 6.873], [1.127, 4.925, 4.582], [5.729, 10.266, 9.25], [8.465, 1.317, 7.689], [6.351, 3.035, 2.172], [5.398, 2.609, 7.266], [4.674, 5.535, 5.066]]}}, "run_times": ["melt and quench on the learned potential PET-MAD-S 1.6, 3 runs (97 atoms): 3,401 to 7,222 s each on 4 vCPUs (AMD EPYC, Intel Xeon).", "r²SCAN+rVV10 relaxation in VASP, 6 runs (97 atoms): 740 to 2,832 s each on 16 vCPUs (AMD EPYC, Intel Xeon).", "r²SCAN response to a field in VASP, 4 runs (97 atoms): 2,184 to 2,732 s each on 16 vCPUs (AMD EPYC).", "r²SCAN response to a field in VASP (again, by damped steps, as the Born charges had missed their sum rule) (97 atoms): 1,974 s on 16 vCPUs (Intel Xeon).", "r²SCAN+rVV10 force constants in VASP, 4 runs (97 atoms): 536 to 880 s each on 16 vCPUs (AMD EPYC, Intel Xeon).", "r²SCAN+rVV10 elastic constants in VASP, 5 runs (97 atoms): 942 to 1,656 s each on 16 vCPUs (AMD EPYC, Intel Xeon).", "HSE06 levels in VASP, 4 runs (97 atoms): 208 to 410 s each on 16 vCPUs (AMD EPYC, Intel Xeon).", "r²SCAN optical spectrum in VASP, 4 runs (97 atoms): 581 to 1,254 s each on 16 vCPUs (AMD EPYC).", "melt and quench on the learned potential PET-MAD-S 1.6 (with VASP's single points, to correct its pressure), 3 runs (97 atoms): 4,933 to 11,168 s each on 4 vCPUs (AMD EPYC).", "r²SCAN+rVV10 elastic constants in VASP, with no result: 1,312 s on 16 vCPUs (AMD EPYC)."]}